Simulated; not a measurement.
{"material": "amorphous Al₀.₈Ca₀.₂O₁.₄ on 4H-SiC", "family": "amorphous insulators on GaN and silicon carbide", "design": {"channel": "4H-SiC", "host": "Al", "guest": "Ca", "share": 0.2, "nitrogen": 0}, "what": "one cell of amorphous Al₀.₈Ca₀.₂O₁.₄", "formula": "Al40Ca10O70", "method": "Quenched from the melt with the learned potential PET-MAD, which also gave the vibrations, and relaxed with its cell in r²SCAN (our DFT code). The gap with vibrations is from one snapshot, so its difference from the gap at rest is noisy. A gap is at Γ. It passes over one filled level for every 20 anions, and up to as many empty ones that are spread over fewer than ten atoms. Our DFT code is version 0.2.0, and VASP is version 6.6.1, in our patched build r10. PET-MAD gives forces in two ways, as the gradient of its energy and by a quicker direct prediction, which needn't agree with it. This cell was quenched with the gradient, and the glasses in the method's own check against measurements with the direct forces. The optical permittivity is from r²SCAN in VASP.", "check_against_measurements": {"summary": "Barriers for holes were compared with 18 photoemission values from three groups, mostly of simple oxides on GaN. A change of insulator within one group's values was 0.63 eV off, against 1.03 eV for predicting no change, but among the metal oxides alone it was hardly better than predicting no change. Barriers for electrons failed the same check (1.6 eV off, no better than no change), and oxynitrides, the interface's own dipole and the other properties are unchecked.", "properties": {"barrier for holes": {"bar": "missed, with an error in a change of 0.63 eV, where 0.5 was allowed and predicting no change gives 1.03", "least_change_taken_as_resolved": "0.65 eV"}}, "failed": {"barrier for electrons": "an error in a change of 1.63 eV, against a bar of 0.50 and 1.60 for predicting no change"}}, "known_limit": "Against 12 measured cases on GaN and SiC, ten of this method's conduction edges were within about 0.8 eV, as often high as low. MgO's was about 3 eV too low, and that of an oxide of Al and Ti 1.5 eV too high. So a change in the barrier for electrons between insulators was no better than predicting none.", "caveats": ["By our own rule, a cell is partly crystallised if its cations' strongest Bragg peak is over half a perfect crystal's. Glassy ones have 0.15 to 0.4 of it, and some lie between.", "The hybrid's gaps of these glasses can miss those of real films by about 2 eV either way. Silica's is 9.9 eV against a measured 8.9 (Afanas'ev and Stesmans, 2000), and MgO's barriers on GaN are 2.3 eV for holes and 0.1 for electrons, against a measured 1.2 and 2.8 (Supardan and colleagues, 2019)."], "quench_ps": 13.8, "partly_crystallised": false, "density_g_cm3": 2.786, "optical_permittivity_zz": 2.647, "gap_ev": {"r2scan": 4.277, "hse06": 5.344, "dielectric_dependent_pbe0": 7.338, "dielectric_dependent_pbe0_with_vibrations": 7.084}, "cations": {"Al": {"anions_around": 4.25, "median_bond_angstrom": 1.776}, "Ca": {"anions_around": 5.7, "median_bond_angstrom": 2.427}}, "largest_force_left_ev_angstrom": 0.018, "structure_from_learned_potential": {"lattice_angstrom": [[11.592, 0.0, 0.0], [0.0, 11.592, 0.0], [0.0, 0.0, 11.592]], "sites_fractional": [["O", 0.9546, 0.5531, 0.9954], ["O", 0.8448, 0.8454, 0.4107], ["O", 0.5147, 0.25, 0.7647], ["O", 0.7656, 0.1564, 0.8037], ["Al", 0.812, 0.2947, 0.78], ["O", 0.6535, 0.2272, 0.1331], ["Al", 0.4095, 0.9485, 0.5465], ["O", 0.4201, 0.6934, 0.5915], ["Al", 0.5697, 0.3387, 0.6558], ["O", 0.2899, 0.6788, 0.0718], ["O", 0.467, 0.532, 0.426], ["O", 0.1387, 0.1207, 0.5262], ["Al", 0.51, 0.5764, 0.5672], ["O", 0.6808, 0.6584, 0.3057], ["Al", 0.0312, 0.8755, 0.8802], ["O", 0.4339, 0.2202, 0.0615], ["Al", 0.7035, 0.4852, 0.8417], ["Al", 0.9039, 0.9344, 0.3002], ["Al", 0.8002, 0.7591, 0.7886], ["Al", 0.0787, 0.1999, 0.0051], ["Ca", 0.7311, 0.9243, 0.5464], ["Ca", 0.1809, 0.3732, 0.2777], ["Al", 0.472, 0.3663, 0.3957], ["Al", 0.0422, 0.2115, 0.4558], ["O", 0.0789, 0.3517, 0.5143], ["Al", 0.1838, 0.8714, 0.6436], ["Ca", 0.8465, 0.1475, 0.1107], ["O", 0.0935, 0.8119, 0.0044], ["Al", 0.7922, 0.0178, 0.8565], ["O", 0.8292, 0.0608, 0.2803], ["O", 0.5466, 0.2966, 0.5135], ["Al", 0.5248, 0.138, 0.4567], ["O", 0.533, 0.766, 0.0459], ["O", 0.5847, 0.5455, 0.9034], ["Ca", 0.0237, 0.6788, 0.1547], ["O", 0.5506, 0.9006, 0.598], ["Al", 0.5852, 0.6948, 0.9222], ["Al", 0.4481, 0.1208, 0.7285], ["O", 0.3249, 0.5869, 0.7699], ["O", 0.7322, 0.9099, 0.7609], ["O", 0.3081, 0.1111, 0.784], ["O", 0.1444, 0.9289, 0.786], ["Al", 0.5546, 0.5748, 0.3031], ["Al", 0.9871, 0.4216, 0.6249], ["O", 0.9257, 0.6367, 0.3292], ["O", 0.585, 0.4256, 0.2838], ["O", 0.0546, 0.9697, 0.3258], ["O", 0.7941, 0.3815, 0.9112], ["O", 0.309, 0.4268, 0.1365], ["O", 0.0376, 0.5219, 0.7292], ["O", 0.4378, 0.1009, 0.5824], ["Al", 0.4162, 0.7492, 0.1347], ["Ca", 0.2842, 0.664, 0.4493], ["O", 0.0475, 0.9136, 0.573], ["O", 0.3693, 0.8288, 0.2492], ["O", 0.4872, 0.2224, 0.3236], ["O", 0.4688, 0.0377, 0.1634], ["O", 0.2192, 0.2207, 0.0658], ["O", 0.4813, 0.4619, 0.6681], ["Ca", 0.8108, 0.4867, 0.377], ["Al", 0.3853, 0.7352, 0.7382], ["Al", 0.8123, 0.732, 0.3102], ["Ca", 0.9768, 0.7314, 0.5288], ["O", 0.7782, 0.2939, 0.334], ["Al", 0.3254, 0.0931, 0.0867], ["O", 0.8902, 0.5152, 0.5534], ["Al", 0.3643, 0.4422, 0.7628], ["O", 0.1889, 0.5783, 0.2736], ["O", 0.1065, 0.2066, 0.8557], ["O", 0.8621, 0.825, 0.1949], ["O", 0.6577, 0.5664, 0.5499], ["O", 0.7963, 0.4372, 0.152], ["O", 0.6713, 0.0964, 0.4625], ["O", 0.2597, 0.0547, 0.2263], ["Ca", 0.5977, 0.1646, 0.9322], ["O", 0.8085, 0.7419, 0.6308], ["Al", 0.2314, 0.3824, 0.5429], ["Al", 0.8856, 0.4225, 0.0312], ["Al", 0.6977, 0.3457, 0.2168], ["Al", 0.109, 0.0837, 0.2296], ["O", 0.7258, 0.7531, 0.9232], ["O", 0.1608, 0.7248, 0.6315], ["O", 0.3172, 0.7986, 0.8667], ["Al", 0.5199, 0.1782, 0.1843], ["Al", 0.2413, 0.2442, 0.8044], ["O", 0.9487, 0.7545, 0.8263], ["Al", 0.9925, 0.6061, 0.8574], ["O", 0.2708, 0.3366, 0.6841], ["Al", 0.385, 0.9723, 0.2756], ["O", 0.9082, 0.1571, 0.4931], ["O", 0.9384, 0.9921, 0.8582], ["O", 0.733, 0.0291, 0.9945], ["Al", 0.3267, 0.3243, 0.0339], ["Al", 0.2141, 0.7333, 0.9526], ["O", 0.9716, 0.2992, 0.0442], ["Al", 0.1777, 0.5959, 0.7105], ["O", 0.2995, 0.9964, 0.9823], ["O", 0.2567, 0.906, 0.493], ["Ca", 0.0184, 0.1012, 0.7022], ["O", 0.3217, 0.3557, 0.8869], ["O", 0.1416, 0.6352, 0.8652], ["Ca", 0.7008, 0.863, 0.0795], ["O", 0.4543, 0.0004, 0.404], ["Al", 0.2935, 0.9555, 0.8394], ["O", 0.0788, 0.2113, 0.3084], ["O", 0.3399, 0.8949, 0.6869], ["O", 0.2152, 0.527, 0.5723], ["Al", 0.1266, 0.9839, 0.4648], ["O", 0.7006, 0.3848, 0.7188], ["Al", 0.576, 0.8976, 0.7461], ["Al", 0.7924, 0.1575, 0.3967], ["O", 0.798, 0.5878, 0.78], ["O", 0.9356, 0.3025, 0.7001], ["O", 0.5299, 0.7595, 0.7936], ["Al", 0.301, 0.5688, 0.1761], ["O", 0.5197, 0.0185, 0.8157], ["O", 0.3159, 0.3569, 0.4205], ["O", 0.0356, 0.0845, 0.098], ["O", 0.4428, 0.6164, 0.2121], ["Al", 0.7807, 0.5916, 0.6262]]}, "structure_after_r2scan": {"lattice_angstrom": [[11.615, -0.053, 0.003], [-0.053, 11.639, -0.091], [0.003, -0.091, 11.461]], "sites_fractional": [["O", 0.9543, 0.554, 0.9961], ["O", 0.8441, 0.8469, 0.4103], ["O", 0.5179, 0.249, 0.7674], ["O", 0.7702, 0.1557, 0.8009], ["Al", 0.8124, 0.295, 0.7779], ["O", 0.6537, 0.2262, 0.1317], ["Al", 0.4109, 0.9479, 0.5459], ["O", 0.4197, 0.6908, 0.5929], ["Al", 0.5685, 0.3396, 0.6586], ["O", 0.2904, 0.6764, 0.0716], ["O", 0.4672, 0.5273, 0.4274], ["O", 0.1365, 0.1224, 0.5252], ["Al", 0.5087, 0.5741, 0.5704], ["O", 0.6817, 0.6548, 0.3068], ["Al", 0.0325, 0.8776, 0.8823], ["O", 0.4338, 0.2201, 0.061], ["Al", 0.7078, 0.4859, 0.8446], ["Al", 0.9029, 0.9345, 0.2992], ["Al", 0.8017, 0.7625, 0.7893], ["Al", 0.08, 0.1998, 0.0036], ["Ca", 0.731, 0.9264, 0.5467], ["Ca", 0.1785, 0.3715, 0.2736], ["Al", 0.4706, 0.3639, 0.3955], ["Al", 0.0396, 0.2105, 0.4545], ["O", 0.0766, 0.3523, 0.5099], ["Al", 0.1846, 0.8704, 0.6416], ["Ca", 0.8492, 0.1515, 0.1133], ["O", 0.0946, 0.8144, 0.0071], ["Al", 0.7943, 0.0189, 0.8564], ["O", 0.8267, 0.0586, 0.2791], ["O", 0.5441, 0.296, 0.5149], ["Al", 0.5244, 0.1382, 0.4577], ["O", 0.534, 0.7666, 0.0496], ["O", 0.5911, 0.5477, 0.9083], ["Ca", 0.023, 0.682, 0.1524], ["O", 0.5507, 0.8996, 0.5975], ["Al", 0.5879, 0.6966, 0.9246], ["Al", 0.4504, 0.1199, 0.7314], ["O", 0.3224, 0.5876, 0.7725], ["O", 0.7328, 0.9106, 0.7602], ["O", 0.3102, 0.1101, 0.7854], ["O", 0.145, 0.9275, 0.7855], ["Al", 0.5546, 0.5719, 0.3043], ["Al", 0.9856, 0.4225, 0.6216], ["O", 0.9267, 0.6411, 0.3287], ["O", 0.5845, 0.4235, 0.2819], ["O", 0.0536, 0.9699, 0.3236], ["O", 0.7954, 0.3804, 0.9127], ["O", 0.3114, 0.4269, 0.1374], ["O", 0.0363, 0.5234, 0.7266], ["O", 0.4384, 0.0996, 0.5838], ["Al", 0.4159, 0.7484, 0.1366], ["Ca", 0.2825, 0.6593, 0.4515], ["O", 0.0486, 0.9132, 0.5718], ["O", 0.3639, 0.8309, 0.248], ["O", 0.4872, 0.2202, 0.3236], ["O", 0.4671, 0.0375, 0.1607], ["O", 0.2197, 0.2217, 0.0662], ["O", 0.4789, 0.4606, 0.6717], ["Ca", 0.8147, 0.4881, 0.3714], ["Al", 0.3854, 0.7348, 0.7403], ["Al", 0.8113, 0.7322, 0.3084], ["Ca", 0.9757, 0.7323, 0.5259], ["O", 0.7779, 0.2919, 0.335], ["Al", 0.3256, 0.0948, 0.0864], ["O", 0.8894, 0.5152, 0.5506], ["Al", 0.3579, 0.4429, 0.7613], ["O", 0.188, 0.5765, 0.2752], ["O", 0.1065, 0.2044, 0.8526], ["O", 0.8604, 0.8246, 0.1924], ["O", 0.6558, 0.5655, 0.5562], ["O", 0.8012, 0.4341, 0.1562], ["O", 0.6701, 0.0967, 0.4641], ["O", 0.2593, 0.0576, 0.2272], ["Ca", 0.6034, 0.1686, 0.9321], ["O", 0.8095, 0.7408, 0.6312], ["Al", 0.2297, 0.3798, 0.54], ["Al", 0.8889, 0.4222, 0.0323], ["Al", 0.6981, 0.3443, 0.2173], ["Al", 0.1086, 0.0828, 0.2271], ["O", 0.7266, 0.7585, 0.9243], ["O", 0.1613, 0.7235, 0.6268], ["O", 0.3171, 0.7994, 0.8685], ["Al", 0.5203, 0.177, 0.1828], ["Al", 0.2414, 0.2415, 0.8016], ["O", 0.9492, 0.757, 0.8275], ["Al", 0.9882, 0.6078, 0.8555], ["O", 0.2687, 0.3331, 0.6813], ["Al", 0.3826, 0.9736, 0.2741], ["O", 0.9074, 0.1524, 0.4934], ["O", 0.9396, 0.9922, 0.8574], ["O", 0.7353, 0.0332, 0.9952], ["Al", 0.3285, 0.3241, 0.0335], ["Al", 0.2136, 0.7345, 0.9544], ["O", 0.9757, 0.3009, 0.0446], ["Al", 0.176, 0.5973, 0.7104], ["O", 0.2943, 0.9969, 0.9832], ["O", 0.257, 0.9093, 0.4929], ["Ca", 0.0131, 0.1011, 0.6992], ["O", 0.3204, 0.3552, 0.8857], ["O", 0.1378, 0.6388, 0.8648], ["Ca", 0.6983, 0.8709, 0.083], ["O", 0.4561, 0.9996, 0.4023], ["Al", 0.2925, 0.9549, 0.8394], ["O", 0.0751, 0.2103, 0.3056], ["O", 0.3409, 0.8937, 0.6873], ["O", 0.2175, 0.5233, 0.5743], ["Al", 0.1272, 0.9847, 0.464], ["O", 0.7011, 0.385, 0.7198], ["Al", 0.5767, 0.8969, 0.747], ["Al", 0.7907, 0.1564, 0.3975], ["O", 0.8041, 0.5875, 0.7831], ["O", 0.9351, 0.3042, 0.6967], ["O", 0.5304, 0.7598, 0.7957], ["Al", 0.3008, 0.5684, 0.1773], ["O", 0.5227, 0.019, 0.8172], ["O", 0.3143, 0.3539, 0.4167], ["O", 0.0355, 0.0846, 0.0944], ["O", 0.4418, 0.6183, 0.2165], ["Al", 0.7818, 0.591, 0.6273]]}, "run_times": ["r²SCAN and HSE06 on the channel's crystal in our DFT code (8 atoms): 8 s on 16 vCPUs (Intel Xeon).", "melt and quench of the insulator on the channel with PET-MAD, 10 runs (288 atoms): 1,172 to 2,865 s each on 16 vCPUs (AMD EPYC).", "r²SCAN relaxation of the stack in our DFT code, 10 runs (384 atoms): 182 to 597 s each on 16 vCPUs (Intel Xeon).", "melt, quench and vibrations of the glass with PET-MAD, on its energy's gradient, 6 runs (120 atoms): 3,834 to 4,713 s each on 4 vCPUs (AMD EPYC, Intel Xeon).", "r²SCAN relaxation of the glass in our DFT code, 6 runs (120 atoms): 92 to 249 s each on 16 vCPUs (AMD EPYC, Intel Xeon).", "levels of the glass in our DFT code, once with HSE06 and twice with dielectric-dependent PBE0, 6 runs (120 atoms): 157 to 395 s each on 16 vCPUs (AMD EPYC, Intel Xeon)."]}